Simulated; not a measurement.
{"series": "A free film of hexagonal (P-3m1) La2O3 with (01-11) faces, at its crystal's own lattice, bare", "what_changes": "the thickness", "about": "These values are gathered from the members' own records, and the series may have further members that aren't given here. A pair of members is compared in the methods that have both. The methods disagree on it if two put it in opposite orders, each by more than any stated margin, and it's otherwise too close to tell if one is within that margin. Signs are counted likewise. A percentage is null where the mean size is within the margin. Agreement between methods doesn't show that they're right.", "quantities": [{"quantity": "the mean surface energy of its two faces, in J/m²", "methods_and_checks": ["Single points, in VASP unless another code is named, on r²SCAN+rVV10 structures that the learned potential PET-MAD searched, at 0 K with static nuclei. One-shot HSE06 is HSE06's energy and levels on r²SCAN+rVV10's orbitals, without self-consistency. r²SCAN+rVV10's bare surface energies, as means over Wulff shapes, against 17 measured on oxides, nearly all by calorimetry on powders: 28% off on average (our mark is 25%), and 7 are too large in size; the changes between them are 79% off (mark 50%), and 37 of 49 go the right way. This missed our marks. The measurements disagree too: monoclinic ZrO2 has 3.45 J/m² by its heat of solution (Radha et al., 2009), and 1.93 by that of adsorbing water (Drazin and Castro, 2015). r²SCAN+rVV10's shifts of the outer atoms, against 18 from diffraction on TiO2, Al2O3, MgO and ZnO: 64% off on average (our mark is 40%), and 12 are too large in size; 16 of 18 have the right sign. This missed our marks. A search with twice the effort, from another seed, found a lower form, by over 0.02 J/m², in 0 of 40 bare films that keep their phase. The largest gain was 0.00 J/m², or 0% of their mean surface energy. The records give the forms so found, but a film with no such start may have missed as much."], "members": [{"member": "2 layers", "r²SCAN+rVV10": 0.892, "r²SCAN": 0.723, "PBEsol": 0.69, "LDA": 0.822, "one-shot HSE06": 0.644, "HSE06": 0.646}, {"member": "3 layers", "r²SCAN+rVV10": 0.943, "r²SCAN": 0.767, "PBEsol": 0.739, "LDA": 0.877, "one-shot HSE06": 0.69, "HSE06": 0.692}, {"member": "4 layers", "r²SCAN+rVV10": 0.927, "r²SCAN": 0.747, "PBEsol": 0.718, "LDA": 0.855, "one-shot HSE06": 0.67, "HSE06": 0.671}, {"member": "6 layers", "r²SCAN+rVV10": 0.932, "r²SCAN": 0.752, "PBEsol": 0.721, "LDA": 0.855, "one-shot HSE06": 0.674, "HSE06": 0.675}, {"member": "8 layers", "r²SCAN+rVV10": 0.932, "r²SCAN": 0.75, "PBEsol": 0.721, "LDA": 0.857, "one-shot HSE06": 0.673}], "agreement": {"margin": 0.02, "all methods": {"on_each_member's_sign": {"agree": 5, "disagree": 0}, "on_each_pair's_order": {"agree": 4, "disagree": 0, "too_close_to_tell": 6}}, "r²SCAN against r²SCAN+rVV10": {"on_each_member's_sign": {"agree": 5, "disagree": 0}, "on_each_pair's_order": {"agree": 4, "disagree": 0, "too_close_to_tell": 6}, "mean_difference": -0.177, "mean_absolute_difference_as_percent_of_the_mean_size": 19.2, "mean_absolute_difference_in_changes_between_members_as_percent_of_their_mean_size": 28.0}, "PBEsol against r²SCAN+rVV10": {"on_each_member's_sign": {"agree": 5, "disagree": 0}, "on_each_pair's_order": {"agree": 4, "disagree": 0, "too_close_to_tell": 6}, "mean_difference": -0.207, "mean_absolute_difference_as_percent_of_the_mean_size": 22.4, "mean_absolute_difference_in_changes_between_members_as_percent_of_their_mean_size": 23.4}, "LDA against r²SCAN+rVV10": {"on_each_member's_sign": {"agree": 5, "disagree": 0}, "on_each_pair's_order": {"agree": 4, "disagree": 0, "too_close_to_tell": 6}, "mean_difference": -0.072, "mean_absolute_difference_as_percent_of_the_mean_size": 7.8, "mean_absolute_difference_in_changes_between_members_as_percent_of_their_mean_size": 25.2}, "one-shot HSE06 against r²SCAN+rVV10": {"on_each_member's_sign": {"agree": 5, "disagree": 0}, "on_each_pair's_order": {"agree": 4, "disagree": 0, "too_close_to_tell": 6}, "mean_difference": -0.255, "mean_absolute_difference_as_percent_of_the_mean_size": 27.6, "mean_absolute_difference_in_changes_between_members_as_percent_of_their_mean_size": 25.2}, "HSE06 against r²SCAN+rVV10": {"on_each_member's_sign": {"agree": 4, "disagree": 0}, "on_each_pair's_order": {"agree": 3, "disagree": 0, "too_close_to_tell": 3}, "mean_difference": -0.253, "mean_absolute_difference_as_percent_of_the_mean_size": 27.3, "mean_absolute_difference_in_changes_between_members_as_percent_of_their_mean_size": 24.1}}}, {"quantity": "the film's energy over the compound's usual crystal, in meV per cation", "methods_and_checks": ["Single points, in VASP unless another code is named, on r²SCAN+rVV10 structures that the learned potential PET-MAD searched, at 0 K with static nuclei. One-shot HSE06 is HSE06's energy and levels on r²SCAN+rVV10's orbitals, without self-consistency. r²SCAN+rVV10's bare surface energies, as means over Wulff shapes, against 17 measured on oxides, nearly all by calorimetry on powders: 28% off on average (our mark is 25%), and 7 are too large in size; the changes between them are 79% off (mark 50%), and 37 of 49 go the right way. This missed our marks. The measurements disagree too: monoclinic ZrO2 has 3.45 J/m² by its heat of solution (Radha et al., 2009), and 1.93 by that of adsorbing water (Drazin and Castro, 2015). r²SCAN+rVV10's shifts of the outer atoms, against 18 from diffraction on TiO2, Al2O3, MgO and ZnO: 64% off on average (our mark is 40%), and 12 are too large in size; 16 of 18 have the right sign. This missed our marks. A search with twice the effort, from another seed, found a lower form, by over 0.02 J/m², in 0 of 40 bare films that keep their phase. The largest gain was 0.00 J/m², or 0% of their mean surface energy. The records give the forms so found, but a film with no such start may have missed as much."], "members": [{"member": "2 layers", "r²SCAN+rVV10": 761.9, "r²SCAN": 617.7, "PBEsol": 589.2, "LDA": 701.9, "one-shot HSE06": 549.6, "HSE06": 551.2}, {"member": "3 layers", "r²SCAN+rVV10": 536.7, "r²SCAN": 436.5, "PBEsol": 420.8, "LDA": 499.2, "one-shot HSE06": 392.9, "HSE06": 393.7}, {"member": "4 layers", "r²SCAN+rVV10": 395.6, "r²SCAN": 318.8, "PBEsol": 306.4, "LDA": 364.8, "one-shot HSE06": 285.9, "HSE06": 286.6}, {"member": "6 layers", "r²SCAN+rVV10": 265.3, "r²SCAN": 213.9, "PBEsol": 205.0, "LDA": 243.4, "one-shot HSE06": 191.7, "HSE06": 192.2}, {"member": "8 layers", "r²SCAN+rVV10": 198.9, "r²SCAN": 160.1, "PBEsol": 153.9, "LDA": 182.9, "one-shot HSE06": 143.7}], "agreement": {"margin": 3.0, "all methods": {"on_each_member's_sign": {"agree": 5, "disagree": 0}, "on_each_pair's_order": {"agree": 10, "disagree": 0}}, "r²SCAN against r²SCAN+rVV10": {"on_each_member's_sign": {"agree": 5, "disagree": 0}, "on_each_pair's_order": {"agree": 10, "disagree": 0}, "mean_difference": -82.3, "mean_absolute_difference_as_percent_of_the_mean_size": 19.1, "mean_absolute_difference_in_changes_between_members_as_percent_of_their_mean_size": 18.6}, "PBEsol against r²SCAN+rVV10": {"on_each_member's_sign": {"agree": 5, "disagree": 0}, "on_each_pair's_order": {"agree": 10, "disagree": 0}, "mean_difference": -96.6, "mean_absolute_difference_as_percent_of_the_mean_size": 22.4, "mean_absolute_difference_in_changes_between_members_as_percent_of_their_mean_size": 22.3}, "LDA against r²SCAN+rVV10": {"on_each_member's_sign": {"agree": 5, "disagree": 0}, "on_each_pair's_order": {"agree": 10, "disagree": 0}, "mean_difference": -33.2, "mean_absolute_difference_as_percent_of_the_mean_size": 7.7, "mean_absolute_difference_in_changes_between_members_as_percent_of_their_mean_size": 7.4}, "one-shot HSE06 against r²SCAN+rVV10": {"on_each_member's_sign": {"agree": 5, "disagree": 0}, "on_each_pair's_order": {"agree": 10, "disagree": 0}, "mean_difference": -119.0, "mean_absolute_difference_as_percent_of_the_mean_size": 27.5, "mean_absolute_difference_in_changes_between_members_as_percent_of_their_mean_size": 27.5}, "HSE06 against r²SCAN+rVV10": {"on_each_member's_sign": {"agree": 4, "disagree": 0}, "on_each_pair's_order": {"agree": 6, "disagree": 0}, "mean_difference": -134.0, "mean_absolute_difference_as_percent_of_the_mean_size": 27.3, "mean_absolute_difference_in_changes_between_members_as_percent_of_their_mean_size": 27.4}}}, {"quantity": "the film's gap, in eV", "methods_and_checks": ["Single points, in VASP unless another code is named, on r²SCAN+rVV10 structures that the learned potential PET-MAD searched, at 0 K with static nuclei. One-shot HSE06 is HSE06's energy and levels on r²SCAN+rVV10's orbitals, without self-consistency. The crystals' ionisation energies in HSE06, one-shot or self-consistent, against 9 from photoemission on oxides and GaN: 7% off on average (our mark is 10%), and 3 are too large in size; the changes between them are 71% off (mark 50%), and 24 of 27 go the right way. This missed our marks. A search with twice the effort, from another seed, found a lower form, by over 0.02 J/m², in 0 of 40 bare films that keep their phase. The largest gain was 0.00 J/m², or 0% of their mean surface energy. The records give the forms so found, but a film with no such start may have missed as much. One-shot gaps are wider than self-consistent ones by 10% in TiO2, 32% in CeO2, and within 5% of them in our other compounds that had both."], "members": [{"member": "2 layers", "r²SCAN+rVV10": 3.64, "one-shot HSE06": 4.5, "HSE06": 4.38}, {"member": "3 layers", "r²SCAN+rVV10": 3.79, "one-shot HSE06": 4.66, "HSE06": 4.52}, {"member": "4 layers", "r²SCAN+rVV10": 3.84, "one-shot HSE06": 4.72, "HSE06": 4.58}, {"member": "6 layers", "r²SCAN+rVV10": 3.88, "one-shot HSE06": 4.76, "HSE06": 4.67}, {"member": "8 layers", "r²SCAN+rVV10": 3.88, "one-shot HSE06": 4.76}], "agreement": {"margin": 0.05, "all methods": {"on_each_member's_sign": {"agree": 5, "disagree": 0}, "on_each_pair's_order": {"agree": 6, "disagree": 0, "too_close_to_tell": 4}}, "one-shot HSE06 against r²SCAN+rVV10": {"on_each_member's_sign": {"agree": 5, "disagree": 0}, "on_each_pair's_order": {"agree": 6, "disagree": 0, "too_close_to_tell": 4}, "mean_difference": 0.874, "mean_absolute_difference_as_percent_of_the_mean_size": 23.0, "mean_absolute_difference_in_changes_between_members_as_percent_of_their_mean_size": 8.8}, "HSE06 against r²SCAN+rVV10": {"on_each_member's_sign": {"agree": 4, "disagree": 0}, "on_each_pair's_order": {"agree": 4, "disagree": 0, "too_close_to_tell": 2}, "mean_difference": 0.75, "mean_absolute_difference_as_percent_of_the_mean_size": 19.8, "mean_absolute_difference_in_changes_between_members_as_percent_of_their_mean_size": 23.4}}}, {"quantity": "the crystal's ionisation energy through the film's faces, as their mean, in eV", "methods_and_checks": ["Single points, in VASP unless another code is named, on r²SCAN+rVV10 structures that the learned potential PET-MAD searched, at 0 K with static nuclei. One-shot HSE06 is HSE06's energy and levels on r²SCAN+rVV10's orbitals, without self-consistency. The crystals' ionisation energies in HSE06, one-shot or self-consistent, against 9 from photoemission on oxides and GaN: 7% off on average (our mark is 10%), and 3 are too large in size; the changes between them are 71% off (mark 50%), and 24 of 27 go the right way. This missed our marks. A search with twice the effort, from another seed, found a lower form, by over 0.02 J/m², in 0 of 40 bare films that keep their phase. The largest gain was 0.00 J/m², or 0% of their mean surface energy. The records give the forms so found, but a film with no such start may have missed as much. One-shot gaps are wider than self-consistent ones by 10% in TiO2, 32% in CeO2, and within 5% of them in our other compounds that had both."], "members": [{"member": "2 layers", "r²SCAN+rVV10": 5.22, "one-shot HSE06": 5.93, "HSE06": 5.84}, {"member": "3 layers", "r²SCAN+rVV10": 5.01, "one-shot HSE06": 5.72, "HSE06": 5.6}, {"member": "4 layers", "r²SCAN+rVV10": 5.17, "one-shot HSE06": 5.88, "HSE06": 5.77}, {"member": "6 layers", "r²SCAN+rVV10": 5.26, "one-shot HSE06": 5.97, "HSE06": 5.87}, {"member": "8 layers", "r²SCAN+rVV10": 5.25, "one-shot HSE06": 5.96}], "agreement": {"margin": 0.05, "all methods": {"on_each_member's_sign": {"agree": 5, "disagree": 0}, "on_each_pair's_order": {"agree": 6, "disagree": 0, "too_close_to_tell": 4}}, "one-shot HSE06 against r²SCAN+rVV10": {"on_each_member's_sign": {"agree": 5, "disagree": 0}, "on_each_pair's_order": {"agree": 6, "disagree": 0, "too_close_to_tell": 4}, "mean_difference": 0.71, "mean_absolute_difference_as_percent_of_the_mean_size": 13.7, "mean_absolute_difference_in_changes_between_members_as_percent_of_their_mean_size": 0.0}, "HSE06 against r²SCAN+rVV10": {"on_each_member's_sign": {"agree": 4, "disagree": 0}, "on_each_pair's_order": {"agree": 4, "disagree": 0, "too_close_to_tell": 2}, "mean_difference": 0.605, "mean_absolute_difference_as_percent_of_the_mean_size": 11.7, "mean_absolute_difference_in_changes_between_members_as_percent_of_their_mean_size": 12.5}}}, {"quantity": "the mean surface stress, in N/m", "methods_and_checks": ["Single points, in VASP unless another code is named, on r²SCAN+rVV10 structures that the learned potential PET-MAD searched, at 0 K with static nuclei. One-shot HSE06 is HSE06's energy and levels on r²SCAN+rVV10's orbitals, without self-consistency. It hasn't been checked against measurements. A search with twice the effort, from another seed, found a lower form, by over 0.02 J/m², in 0 of 40 bare films that keep their phase. The largest gain was 0.00 J/m², or 0% of their mean surface energy. The records give the forms so found, but a film with no such start may have missed as much."], "members": [{"member": "2 layers", "r²SCAN+rVV10": 1.38}, {"member": "3 layers", "r²SCAN+rVV10": 1.65}, {"member": "4 layers", "r²SCAN+rVV10": 1.65}, {"member": "6 layers", "r²SCAN+rVV10": 1.55}, {"member": "8 layers", "r²SCAN+rVV10": 1.55}]}]}